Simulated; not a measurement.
{"material": "amorphous Si₉₃Ca₇ oxynitride with 51% N", "family": "silicate glasses and oxynitrides", "design": {"base": "Si", "second": "Ca", "second_percent": 7, "third": null, "third_percent": 0, "fourth": null, "fourth_percent": 0, "nitrogen": 51}, "nominal_atomic_percent": {"Ca": 2.76, "N": 30.9, "O": 29.69, "Si": 36.65}, "method": "One cell of this glass, which learned potentials quenched from the melt and DFT then relaxed. One cell's values scatter about the glass's. Springs kept the hot anions from pairing. So fast a quench leaves more disorder than a real glass has, and the composition may really crystallise or unmix. VASP then calculated the cells in r²SCAN+rVV10 at one k-point, without spin. A cell counts as relaxed if no force is over 0.15 eV/Å. A learned potential proposes how the ions follow a strain or a field, and directions in which it slides are pinned. That can leave one cell's modulus a fifth too high. The moduli are Voigt's averages, an upper bound. Neighbours are counted within 1.32 times the cation's usual distance to its three nearest anions, and their means are over the cations. The mean bond length averages each kind of bond's median. The formation energy is from the elements' crystals and molecules, whose runs had their own cutoff and k-meshes, with no correction. The electrons' responses are plain r²SCAN's. The spectrum is of independent electrons on a finer mesh, with the empty bands raised by HSE06's shift. Tauc's line is fitted where α is 30,000 to 200,000 per cm, and no gap is given where it ends well below the cells' lowest transitions. The index is at 633 nm, from ε∞ in a finite field, with that spectrum's dispersion.", "check_against_measurements": {"summary": "Against measurements on dense films and bulk glasses of oxides and oxynitrides, this method's mean error, and its root-mean-square error in a change, were: density 1% low and 5% (45 cases); Young's modulus 18% low and 21% (29 cases); index 1% high and 3% (34 cases); dielectric constant κ 3% low and 37% (76 cases); Tauc gap 13% low and 23% (31 cases, and 1 with no value). Over amorphous materials of all sorts, they were 1% high and 2% for 50 bond lengths, and 1% high and 13% for 53 coordination numbers. No formation energy or thermal conductivity was compared.", "properties": {"density": {"bar": "met", "least_change_taken_as_resolved": "12%"}, "Young's modulus": {"bar": "missed, with an error in a change of 21% (23% among films), against a bar of 11% and 64% for predicting no change", "least_change_taken_as_resolved": "26%"}, "refractive index": {"bar": "missed, with an error in a change of 4.1% among films, against a bar of 3.5% and 19% for predicting no change", "least_change_taken_as_resolved": "7%"}, "dielectric constant κ": {"bar": "missed, with an error in a change of 37% (45% among films), against a bar of 15% and 90% for predicting no change", "least_change_taken_as_resolved": "57%"}, "Tauc gap": {"bar": "missed, with an error in a change of 23%, against a bar of 9% and 39% for predicting no change", "least_change_taken_as_resolved": "26%"}, "mean bond length": {"bar": "missed, with an error in a change of 2.7% among films, against a bar of 2% and 22% for predicting no change", "least_change_taken_as_resolved": "4%"}, "mean coordination number": {"bar": "missed, with an error in a change of 13% (15% among films), against a bar of 10% and 69% for predicting no change", "least_change_taken_as_resolved": "17%"}}}, "atoms_in_the_cell": {"Ca": 3, "N": 32, "O": 31, "Si": 38}, "density_g_per_cm3": 2.677, "youngs_modulus_gpa": 119.979, "mean_coordination": 4.122, "mean_bond_length_angstrom": 1.795, "formation_energy_ev_per_atom": -1.936, "bulk_modulus_gpa": 74.624, "shear_modulus_gpa": 48.691, "failures": [], "structure_from_the_learned_potential": {"cubic_cell_side_angstrom": 10.99, "positions_angstrom": {"Ca": [[5.59, 2.057, 5.425], [6.393, 4.189, 2.149], [8.115, 0.54, 8.313]], "N": [[8.047, 7.354, 9.658], [0.47, 6.94, 3.39], [1.135, 2.621, 8.044], [3.278, 10.508, 0.871], [1.908, 10.776, 6.251], [9.392, 2.702, 8.914], [5.533, 5.132, 7.732], [2.357, 8.323, 2.53], [0.153, 2.718, 10.942], [2.143, 3.612, 5.37], [5.161, 9.024, 2.738], [4.606, 9.405, 5.678], [2.084, 2.009, 1.902], [6.79, 6.516, 2.892], [3.413, 8.574, 10.001], [3.454, 10.564, 3.766], [7.336, 9.792, 9.49], [2.628, 1.723, 10.346], [9.437, 3.189, 6.38], [2.888, 5.803, 4.424], [2.102, 8.328, 5.182], [2.832, 10.509, 8.747], [2.697, 4.894, 7.398], [3.648, 1.928, 7.142], [0.507, 6.269, 5.986], [4.323, 3.186, 3.375], [10.685, 9.026, 6.202], [6.16, 6.931, 5.611], [6.927, 2.85, 7.712], [8.953, 7.188, 4.906], [10.314, 0.594, 7.3], [8.024, 2.974, 3.597]], "O": [[3.625, 4.236, 1.09], [8.591, 2.645, 0.84], [0.59, 9.356, 9.549], [8.477, 5.194, 8.068], [10.517, 2.67, 2.62], [10.785, 0.313, 4.629], [9.309, 4.879, 10.569], [0.645, 10.963, 0.622], [4.933, 4.357, 5.388], [4.977, 0.391, 9.978], [4.78, 2.042, 1.006], [4.875, 3.096, 9.556], [7.331, 8.542, 1.133], [6.189, 0.271, 4.39], [7.489, 4.93, 5.298], [1.661, 7.922, 7.841], [8.146, 8.824, 7.05], [0.341, 8.201, 0.774], [2.528, 6.528, 0.502], [5.846, 8.229, 7.926], [5.103, 7.197, 0.785], [1.136, 4.561, 1.626], [1.952, 4.373, 10.051], [9.915, 4.817, 4.249], [4.096, 6.076, 9.571], [6.865, 4.672, 9.992], [9.002, 0.567, 2.601], [10.62, 9.464, 2.842], [3.893, 7.101, 6.984], [9.388, 9.687, 0.062], [8.657, 9.825, 4.627]], "Si": [[2.282, 4.961, 0.54], [5.155, 10.117, 4.138], [10.423, 6.311, 4.577], [4.364, 1.852, 10.411], [3.984, 5.827, 7.989], [2.936, 9.801, 5.218], [2.715, 0.611, 7.492], [1.443, 2.85, 9.775], [0.963, 7.907, 6.376], [3.848, 7.131, 10.761], [10.475, 2.219, 7.556], [1.926, 5.286, 5.865], [0.148, 10.729, 6.133], [8.971, 2.187, 2.436], [8.447, 3.58, 7.729], [0.698, 2.989, 1.601], [3.557, 4.197, 4.443], [0.611, 8.27, 2.352], [8.816, 3.783, 4.847], [8.182, 5.651, 9.627], [6.051, 3.871, 8.757], [9.559, 3.233, 10.568], [7.387, 6.61, 4.444], [3.819, 10.237, 10.193], [3.518, 9.572, 2.35], [2.512, 3.186, 7.016], [2.154, 7.231, 3.865], [2.081, 0.736, 0.739], [6.126, 7.802, 1.957], [9.737, 10.559, 3.637], [2.052, 8.987, 8.966], [3.636, 2.799, 1.935], [5.141, 8.016, 6.483], [6.008, 5.304, 6.126], [10.97, 9.586, 0.02], [7.345, 8.482, 8.453], [8.027, 8.855, 10.7], [9.08, 8.698, 5.732]]}}, "structure_relaxed_by_dft": {"cubic_cell_side_angstrom": 10.976, "positions_angstrom": {"Ca": [[5.66, 2.076, 5.328], [6.384, 4.197, 2.065], [8.085, 0.566, 8.337]], "N": [[8.039, 7.359, 9.652], [0.461, 6.925, 3.371], [1.11, 2.669, 8.052], [3.301, 10.496, 0.861], [1.91, 10.75, 6.238], [9.372, 2.709, 8.909], [5.53, 5.155, 7.731], [2.34, 8.311, 2.514], [0.147, 2.703, 10.939], [2.118, 3.595, 5.362], [5.15, 8.986, 2.734], [4.598, 9.408, 5.678], [2.087, 2.002, 1.905], [6.802, 6.49, 2.874], [3.433, 8.558, 10.001], [3.451, 10.539, 3.748], [7.298, 9.785, 9.485], [2.623, 1.706, 10.323], [9.42, 3.194, 6.375], [2.876, 5.778, 4.405], [2.101, 8.303, 5.171], [2.886, 10.47, 8.71], [2.696, 4.878, 7.382], [3.649, 1.929, 7.132], [0.503, 6.262, 5.971], [4.336, 3.15, 3.395], [10.672, 9.018, 6.202], [6.139, 6.926, 5.588], [6.91, 2.867, 7.703], [8.941, 7.178, 4.912], [10.296, 0.601, 7.301], [7.986, 2.969, 3.6]], "O": [[3.626, 4.245, 1.14], [8.559, 2.654, 0.848], [0.622, 9.38, 9.53], [8.474, 5.203, 8.068], [10.486, 2.654, 2.623], [10.764, 0.315, 4.626], [9.304, 4.882, 10.571], [0.657, 10.94, 0.646], [4.912, 4.348, 5.396], [4.992, 0.41, 9.955], [4.778, 2.054, 0.997], [4.856, 3.115, 9.546], [7.34, 8.539, 1.146], [6.194, 0.255, 4.349], [7.47, 4.925, 5.29], [1.656, 7.898, 7.843], [8.116, 8.819, 7.04], [0.316, 8.182, 0.752], [2.535, 6.522, 0.524], [5.827, 8.203, 7.924], [5.122, 7.167, 0.78], [1.126, 4.546, 1.643], [1.966, 4.361, 10.065], [9.882, 4.815, 4.23], [4.075, 6.056, 9.563], [6.858, 4.673, 9.995], [8.973, 0.558, 2.594], [10.593, 9.447, 2.826], [3.879, 7.089, 6.963], [9.379, 9.709, 0.03], [8.637, 9.811, 4.625]], "Si": [[2.281, 4.957, 0.567], [5.146, 10.091, 4.121], [10.406, 6.302, 4.568], [4.351, 1.861, 10.39], [3.965, 5.819, 7.978], [2.925, 9.777, 5.197], [2.79, 0.565, 7.444], [1.434, 2.846, 9.769], [0.963, 7.895, 6.374], [3.855, 7.112, 10.754], [10.463, 2.229, 7.553], [1.919, 5.273, 5.856], [0.149, 10.725, 6.136], [8.935, 2.179, 2.439], [8.432, 3.59, 7.722], [0.693, 2.971, 1.615], [3.538, 4.17, 4.44], [0.596, 8.25, 2.33], [8.797, 3.775, 4.844], [8.18, 5.658, 9.631], [6.033, 3.887, 8.749], [9.545, 3.233, 10.565], [7.379, 6.597, 4.437], [3.848, 10.222, 10.175], [3.512, 9.548, 2.335], [2.491, 3.165, 7.012], [2.148, 7.212, 3.848], [2.093, 0.732, 0.739], [6.134, 7.781, 1.958], [9.717, 10.542, 3.631], [2.08, 8.967, 8.956], [3.639, 2.785, 1.953], [5.127, 8.01, 6.475], [5.987, 5.301, 6.121], [10.96, 9.586, 0.009], [7.322, 8.478, 8.449], [8.012, 8.863, 10.69], [9.068, 8.688, 5.734]]}}, "run_times": ["melt and quench on the learned potential PET-MAD-S 1.6 (with VASP's single points, to correct its pressure), 6 runs (96 to 104 atoms): 6,716 to 7,611 s each on 4 vCPUs (AMD EPYC).", "r²SCAN+rVV10 relaxation in VASP, 6 runs (96 to 104 atoms): 230 to 406 s each on 16 vCPUs (AMD EPYC, Intel Xeon).", "r²SCAN response to a field in VASP, 4 runs (96 to 104 atoms): 1,003 to 1,874 s each on 16 vCPUs (AMD EPYC, Intel Xeon).", "r²SCAN+rVV10 force constants in VASP, 4 runs (96 to 104 atoms): 605 to 696 s each on 16 vCPUs (AMD EPYC).", "r²SCAN+rVV10 elastic constants in VASP, 6 runs (96 to 104 atoms): 673 to 894 s each on 16 vCPUs (AMD EPYC, Intel Xeon).", "HSE06 levels in VASP, 4 runs (96 to 104 atoms): 147 to 184 s each on 16 vCPUs (AMD EPYC).", "r²SCAN optical spectrum in VASP, 4 runs (96 to 104 atoms): 613 to 1,034 s each on 16 vCPUs (AMD EPYC)."]}